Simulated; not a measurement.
{"formula": "Y4Au3Zn", "space_group": "Pmm2", "property": "Bader charges", "method": {"name": "r²SCAN, with Bader's analysis of the density", "program": "our DFT code", "known_error": "In our tests on over 100 crystals, our DFT code's and VASP's mean charges of an element differed by 0.01 e in the median, and by about 0.3 e at most, in perchlorates, where our DFT code's match a calculation with all the electrons."}, "notes": ["Sites are numbered by element in the order of the structure's list, and are given only where an element's atoms differ by 0.05 e or more.", "A Bader charge is not an oxidation state: in a salt it's usually smaller, and in an alloy it also counts how the atoms share the space.", "Our own script averages the atoms' charges, and gives any maximum of the density on a bond between two like atoms of a non-metal or metalloid to those atoms.", "Electrons between the atoms, as in an electride, count as an atom's unless the density has a maximum there.", "The values leave out spin–orbit coupling."], "values": {"mean_charges_e": {"Y": 1.69, "Au": -1.83, "Zn": -1.24}, "charges_of_unlike_sites_e": {"Y1": 1.62, "Y2": 1.7, "Y3": 1.73, "Y4": 1.7, "Au1": -1.77, "Au2": -1.77, "Au3": -1.96}, "mean_basin_volumes_Å3": {"Y": 16.7, "Au": 32.0, "Zn": 27.0}}, "structure": {"cell": {"a": 3.734, "b": 4.602, "c": 11.041}, "sites": [["Y", "1a", 0, 0, 0], ["Y", "1b", 0, 0.5, 0.2811], ["Y", "1c", 0.5, 0, 0.5], ["Y", "1d", 0.5, 0.5, 0.7775], ["Au", "1a", 0, 0, 0.7269], ["Au", "1b", 0, 0.5, 0.5522], ["Au", "1c", 0.5, 0, 0.2176], ["Zn", "1d", 0.5, 0.5, 0.0605]], "relaxed_in": "r²SCAN", "starting_structure": "a calculated one from the Alexandria database"}, "ground_state": {"method": "r²SCAN", "program": "our DFT code", "energy_above_hull_meV_per_atom": 15, "magnetic_order": "none"}, "run_times": {"this_property": ["Our DFT code, r²SCAN single point with Bader charges (8 atoms, 480 k-points): 47 s on 4 vCPUs (AMD EPYC)."]}}